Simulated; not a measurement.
{"formula": "HfS2", "space_group": "P6_3/mmc", "property": "point defect", "of": {"defect": "interstitial Hf"}, "method": {"name": "r²SCAN+rVV10 supercell at one k-point, searched from several starting structures in PBEsol, corrected for its size, and set against HSE06's band edges", "program": "VASP 6.6.1, with our DFT code for the band edges and the permittivity, and pydefect 0.10.1 for the correction", "known_error": "This sort of defect wasn't checked systematically, but donors' levels deeper than 0.1 eV were 0.4 eV from measured ones on average, and anion vacancies' 0.6 eV; formation energies were 0.5 eV off for Schottky and Frenkel pairs, nearly all in halides, and a like calculation of neutral oxygen vacancies was 0.8 eV off."}, "notes": ["Charges from +4 to +2 were calculated, in a supercell of 54 atoms whose images lie 10.9 Å apart. There, at one mean-value k-point, away from Γ, VASP relaxed eleven defect structures with PBEsol, and then, with r²SCAN+rVV10, the best at each charge that the defect held. A relaxation stops, often at its first step in the second functional, once it is predicted to gain under 4 meV more in the first or 8 meV in the second, and that gain is counted. One that runs out of steps may have up to 50 meV left. The size correction (after Kumagai and Oba) uses a static permittivity of 4 to 32 by axis.", "Where Hf has a partly filled d or f shell, its levels are less sure, since r²SCAN misplaces such a shell.", "Only the nearest neighbours are listed, so longer bonds may be left out.", "The remaining notes are on the crystal's structure and ground state.", "The gap in r²SCAN+rVV10 is typically 20 to 30% too narrow, by our tests."], "caution": "Some of these results are doubtful; see the notes after them.", "structure": {"cell": {"a": 3.63, "c": 12.9}, "sites": [["Hf", "2a", 0, 0, 0], ["S", "4f", "1/3", "2/3", 0.1114]], "relaxed_in": "r²SCAN+rVV10", "starting_structure": "a calculated one from the Alexandria database"}, "values": {"host_band_gap_eV": 1.88, "stable_charges": [4, 3], "further_charges_may_be_stable": true, "transition_levels": [{"charges": "+4/+3", "above_valence_band_eV": null, "below_conduction_band_eV": null}], "formation_energy_with_fermi_level_at_valence_band_top_eV": {"+4": -6.71, "+3": null}, "formation_energy_with_fermi_level_in_mid_gap_eV": -2.96, "growth_for_these_energies": {"favours_the_defect": "most", "chemical_potentials_from_elements_at_0_K_eV": {"Hf": -2.11}, "in_equilibrium_with": ["solid Hf₁₃S₂₄ (structure by analogy)"]}, "opposite_growth": {"chemical_potentials_from_elements_at_0_K_eV": {"Hf": -4.88}, "in_equilibrium_with": ["solid HfS₃ from the Materials Project"], "adds_to_formation_energy_eV": 2.77}}, "ground_state": {"method": "r²SCAN+rVV10", "program": "our DFT code", "energy_above_hull_meV_per_atom": 26, "magnetic_order": "none"}, "notes_on_the_results": {"notes": ["Aligned by the mean electrostatic potential, HSE06's valence-band top lies 0.31 eV below r²SCAN+rVV10's, and its conduction-band bottom 0.19 eV above r²SCAN+rVV10's, whose gap is 1.37 eV with the supercell's settings. These values leave out spin–orbit coupling, which narrows the ground state's gap by 0.03 eV. Unless it is said below, a deep level stays put while those edges move, so its depth changes by that edge's shift.", "The level (+4/+3) isn't settled: at a charge of +3, no state was found that holds its electron, but with a calculated band mass of 0.52 free-electron masses that would be bound too tightly for a hydrogen-like model. It isn't known whether the defect can turn negative.", "At a charge of +4, it has 6 S at 2.58 Å.", "From its element at 0 K, whatever else that would form, it costs 2.11 eV less.", "These further numbers aren't settled. By r²SCAN+rVV10's own states, at +4, +3 and +2, (+3/+2) lies 0.33 eV inside the conduction band, and (+4/+3) lies 0.51 eV inside the conduction band. A carrier in a wide orbital is counted from its band edge there, and moves with it from r²SCAN to HSE06. The energy of so spread an electron depends on the cell. At its one k-point, the perfect crystal's lowest empty level lies 0.23 eV above the conduction-band bottom.", "Whether a charge more negative than +3 is stable isn't known, since that turns on an energy that this method can't give.", "These numbers aren't settled, and are only for information. With the Fermi level at the valence-band top, the formation energy came out at −5.09 eV or less at a charge of +3, −3.44 eV or less at +2, −1.66 eV or less at +1 and 0.19 eV or less at 0. A bound isn't a run's energy, but that of the next charge with a weakly bound carrier added.", "With the Fermi level less than 1.70 eV above the valence-band top its energy is below zero, so it would form until it had pushed the Fermi level back.", "The remaining notes are on the crystal's structure and ground state.", "The crystal lies 26 meV per atom above another structure of this formula, in space group P-3m1."]}, "run_times": {"this_property": ["Our DFT code, r²SCAN single point, 2 runs (6 atoms): 3 s (98 k-points) and 3 s (300 k-points) on 4 vCPUs (AMD EPYC).", "Our DFT code, r²SCAN single point with band energies, 3 runs (6 atoms): from 4 s (98 k-points, bands at 35 k-points) to 8 s (192 k-points, bands at 4 k-points) on 4 vCPUs (AMD EPYC), summing to 17 s.", "Our DFT code, HSE06 single point with band energies (6 atoms, 192 k-points, bands at 1 k-point): 39 s on 16 vCPUs (AMD EPYC).", "Our DFT code, r²SCAN DFPT Γ-point phonons, permittivity and Born charges with their ground state (6 atoms, 192 k-points, 576-point k-mesh for the density and further k-points of its own for the field's response): 39 s on 16 vCPUs (AMD EPYC).", "pydefect, finite-size charge corrections, 15 runs: 2 to 3 s each on 4 vCPUs, summing to 34 s.", "Its runs, timed or not, include those on the perfect crystal, and any on an element, but not those behind its hull of competing phases."]}}